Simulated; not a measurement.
{"formula": "AgIn12Bi6", "space_group": "R-3", "property": "electric field gradients and quadrupole couplings", "method": {"name": "r²SCAN+rVV10", "program": "dft", "known_error": "In our tests on 74 crystals, 83 quadrupole couplings of various elements lay typically 10% from the measured ones, and within 25% four times in five, though small ones can be far off."}, "notes": ["The gradients are for atoms at rest. Vzz is the tensor's principal value of largest size. A coupling is the size of eQVzz/h, for the isotope's tabulated quadrupole moment Q (Stone, IAEA, INDC(NDS)-0833, 2021, and for Bi arXiv:2503.19488). A site's number counts its element's sites in the structure's order. The gradients are calculated with harder PAW data than usual, which can change the gradients at elements other than Bi by about a tenth.", "Spin–orbit coupling is left out, which can move the gradients at and beside In and Bi. In our tests it moved some heavy elements' by next to nothing, and Bi's in Bi₂Se₃ by over half."], "caution": "Some of these results are doubtful; see the notes after them.", "structure": {"cell": {"a": 11.411, "c": 14.656}, "sites": [["Ag", "3a", 0, 0, 0], ["In", "18f", 0.0789, 0.2256, 0.7396], ["In", "18f", 0.1232, 0.9206, 0.4128], ["Bi", "18f", 0.0967, 0.4986, 0.7794]], "relaxed_in": "r²SCAN+rVV10", "starting_structure": "a calculated one from the Alexandria database"}, "values": {"sites": {"Ag": {"Vzz_1e21_V_per_m2": null}, "In1": {"Vzz_1e21_V_per_m2": 8.1, "asymmetry": 0.37, "isotope": "115In", "quadrupole_coupling_size_MHz": 151, "highest_NQR_line_MHz": 24.9}, "In2": {"Vzz_1e21_V_per_m2": -6.11, "asymmetry": 0.86, "isotope": "115In", "quadrupole_coupling_size_MHz": 114, "highest_NQR_line_MHz": 17.8}, "Bi": {"Vzz_1e21_V_per_m2": 17.2, "asymmetry": 0.84, "Vzz_axis": "at 64° to its shortest bond (to Ag)", "isotope": "209Bi", "quadrupole_coupling_size_MHz": 176, "highest_NQR_line_MHz": 27.5}}}, "ground_state": {"method": "r²SCAN+rVV10", "program": "dft", "energy_above_hull_meV_per_atom": 89, "magnetic_order": "none"}, "notes_on_the_results": {"notes": ["In 10²¹ V/m², Vzz comes out as +0.53 (asymmetry 0.00) at Ag. That isn't given as a value, since it changes much with the k-points.", "By Löwdin's projections, Bi's p orbital along the axis of Vzz holds 1.01 electrons, and the two across it 1.10 each on average. These counts move charge from anions to cations, so they compare only between sites with like neighbours, and to about 0.03 electron. In our tests an imbalance of under 0.2 electron followed the gradient poorly.", "At In1 and In2, a coarser mesh of k-points may change the gradient by up to a quarter, or by 0.04 × 10²¹ V/m² where it is small.", "Where the asymmetry is near 1, Vzz's sign and axis say little.", "The remaining notes are on the crystal's structure and ground state.", "The crystal's relaxation moved far from the starting structure."]}, "run_times": {"this_property": ["r²SCAN+rVV10 single point with electric field gradients, 2 runs (19 atoms, 800 eV cutoff): 57 s (196 k-points) and 2.6 min (432 k-points) on 16 vCPUs (Intel Xeon).", "r²SCAN+rVV10 single point (19 atoms, 196 k-points): 34 s on 16 vCPUs (Intel Xeon).", "Together these used 66 vCPU-minutes."]}}